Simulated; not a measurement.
{"formula": "BiSb3Se6", "space_group": "P2_1/m", "property": "point defect", "of": {"defect": "Sn on Sb's site", "site": ["Sb", "2e", 0.9426, 0.25, 0.1678]}, "method": {"name": "HSE06 supercell at one k-point, with the atoms held where r²SCAN+rVV10 left them after a search in PBEsol, and corrected for its size", "program": "VASP 6.6.1, with our DFT code for the band gap and the permittivities, and pydefect 0.10.1 for the correction"}, "notes": ["Only the nearest neighbours are listed, so longer bonds may be left out.", "A shallow level's depth isn't the hybrid's own, since the model takes its mass and permittivity from the study in r²SCAN.", "The remaining notes are on the crystal's structure and ground state.", "The ground state's band edges weren't searched for again with spin–orbit coupling, so its gap with that may be too wide. The ground state's two gaps alone don't show whether spin–orbit coupling has inverted the bands.", "Without spin–orbit coupling, the gap in r²SCAN+rVV10 of a compound of Pb, Bi or Po can be far wider than the real one, as it is in PbTe and Bi₂Te₃.", "With spin–orbit coupling a gap in r²SCAN+rVV10 is usually too narrow, unless the bands are inverted, so it needn't be nearer the real one than the gap without."], "caution": "Some of these results are doubtful; see the notes after them.", "structure": {"cell": {"a": 11.912, "b": 4.034, "c": 12.282, "beta": 105.68}, "sites": [["Bi", "2e", 0.1757, 0.25, 0.4963], ["Sb", "2e", 0.3521, 0.25, 0.9323], ["Sb", "2e", 0.5865, 0.25, 0.6448], ["Sb", "2e", 0.9426, 0.25, 0.1678], ["Se", "2e", 0.1313, 0.25, 0.9836], ["Se", "2e", 0.2521, 0.25, 0.2946], ["Se", "2e", 0.5859, 0.25, 0.9066], ["Se", "2e", 0.6128, 0.25, 0.4397], ["Se", "2e", 0.7589, 0.25, 0.2428], ["Se", "2e", 0.975, 0.25, 0.6204]], "relaxed_in": "r²SCAN+rVV10", "starting_structure": "a calculated one from the Alexandria database"}, "values": {"host_band_gap_eV": 0.83, "stable_charges": [0, -1], "transition_levels": [{"charges": "0/-1", "above_valence_band_eV": 0.0, "below_conduction_band_eV": 0.83, "kind": "shallow acceptor"}]}, "ground_state": {"method": "r²SCAN+rVV10", "program": "our DFT code", "energy_above_hull_meV_per_atom": 23, "magnetic_order": "none"}, "notes_on_the_results": {"notes": ["Charges from +1 to −1 were calculated, in a supercell of 60 atoms whose images lie 11.9 Å apart. There, at one mean-value k-point, away from Γ, VASP relaxed ten defect structures with PBEsol, and then, with r²SCAN+rVV10, the best at each charge that the defect held. A relaxation stops, often at its first step in the second functional, once it is predicted to gain under 4 meV more in the first or 8 meV in the second, and that gain is counted. One that runs out of steps may have up to 50 meV left. The size correction (after Kumagai and Oba) uses a static permittivity of 31 to 135 by axis. Of three sites it is on the one that is lowest at a charge of −1, by 0.06 and 0.20 eV in PBEsol. Its other charges were started only there, and on another site its levels may differ.", "VASP then ran HSE06 on three of the defect's structures and on the perfect cell, with the atoms held. Those are the states that were stable in r²SCAN or might become so, and the hybrid hasn't tested any other charge. The valence-band top is the perfect cell's highest level, moved by r²SCAN's step from its k-point to the true top, and the gap of 0.8 eV is HSE06's by our DFT code. These values leave out spin–orbit coupling, which narrows the ground state's gap by 0.24 eV.", "As the Fermi level rises through the gap, the defect's charge goes from 0 to −1. (0/−1) is shallow: no deeper state of its hole was found, and a hydrogen-like model with a calculated band mass of 0.58 free-electron masses binds it by under 0.01 eV. No positive state was found to be stable in the gap (though the crossing (+1/−1) lies only 0.05 eV inside the valence band).", "Counting from the valence-band top, the study from r²SCAN+rVV10's energies, in the same gap, has (0/−1) shallow, under 0.01 eV from the valence-band top by a hydrogen-like model.", "At a charge of −1, it has 5 Se at 2.77 to 3.25 Å, where Sb had 5 Se at 2.59 to 3.23 Å.", "In HSE06 some of the charge is in a band at a charge of 0, so that state is left out.", "These further numbers aren't settled. A state at a charge of 0 isn't counted, since some of the charge is in a band. If it is counted, then by HSE06's own states, at +1, 0 and −1, (0/−1) lies 0.06 eV inside the valence band. The energy of so spread a hole depends on the cell. At its one k-point, the perfect crystal's highest filled level lies 0.23 eV below the valence-band top, and the hole gains up to 0.08 eV by exchange with itself."], "on_the_method": {"known_error": "Twenty donors' levels were 0.13 eV from measured ones on average, but the eight deeper than 0.1 eV were 0.3 off and the worst 1.2."}}, "run_times": {"this_property": ["Our DFT code, r²SCAN single point, 2 runs (20 atoms): 9 s (18 k-points) and 41 s (72 k-points) on 4 vCPUs.", "Our DFT code, r²SCAN single point with band energies, 2 runs (20 atoms, 48 k-points): 61 s (bands at 26 k-points) and 90 s (bands at 101 k-points) on 4 vCPUs (Intel Xeon 6975P-C).", "Our DFT code, r²SCAN single point with band energies (20 atoms, 48 k-points, bands at 53 k-points): 3 s on one H100 GPU.", "Our DFT code, HSE06 single point with band energies (20 atoms, 36 k-points, bands at 7 k-points): 2.4 h on 32 vCPUs (Intel Xeon).", "Our DFT code, r²SCAN single point with band energies (20 atoms, 36 k-points, bands at 4 k-points): 65 s on 4 vCPUs (Intel Xeon).", "Our DFT code, r²SCAN DFPT Γ-point phonons, permittivity and Born charges with their ground state (20 atoms, 48 k-points, 144-point k-mesh for the density and further k-points of its own for the field's response): 6.9 min on 16 vCPUs (AMD EPYC).", "Our DFT code, r²SCAN DFPT Γ-point phonons with their ground state (20 atoms, 180 k-points): 5.4 min on 16 vCPUs (AMD EPYC).", "pydefect, finite-size charge corrections, 12 runs: 1 to 5 s each on 4 vCPUs, summing to 32 s.", "Its runs, timed or not, include those on the perfect crystal, and the semilocal search for the defect's structures."]}}